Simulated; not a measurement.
{"formula": "NaCaBr3", "space_group": "R-3", "property": "band gap under pressure", "method": {"name": "r²SCAN+rVV10, from cells of slightly less and more volume with the shape and atoms relaxed, at 0 K", "program": "dft", "known_error": "In our tests of r²SCAN on nine mostly stiff crystals without moments, the gap's dE/d ln V was on average 1.0 eV from the measured one and its dE/dP 7 meV per GPa, though a soft crystal's error per GPa can be many times that."}, "notes": ["The remaining notes are on the crystal's structure and ground state.", "The gap of a halide in r²SCAN+rVV10 is typically 25 to 35% too narrow, by our tests."], "structure": {"cell": {"a": 7.301, "c": 19.821}, "sites": [["Na", "6c", 0, 0, 0.1486], ["Ca", "6c", 0, 0, 0.3434], ["Br", "18f", 0.0105, 0.314, 0.2505]], "relaxed_in": "r²SCAN+rVV10", "starting_structure": "a calculated one, made by putting other elements into a structure from the Materials Project or the Crystallography Open Database and relaxing it with the learned potential PET-OMat"}, "values": {"gap_slope_with_pressure_meV_per_GPa": 119, "gap_slope_with_log_volume_eV": -2.8, "least_direct_gap_slope_with_log_volume_eV": -2.8, "hydrostatic_bulk_modulus_GPa": 23.6}, "ground_state": {"method": "r²SCAN+rVV10", "program": "dft", "energy_above_hull_meV_per_atom": 6, "band_gap_eV": 5.32, "magnetic_order": "none"}, "notes_on_the_results": {"notes": ["With 2% less and more volume (steps of 0.02 in ln V), and the shape and atoms relaxed, the pressure changes by +0.50 and −0.45 GPa, which is a bulk modulus of 23.6 GPa. Each 1% of volume changes a by 0.30% and c by 0.40%.", "The r²SCAN+rVV10 gap changes by +56 meV when squeezed and by −55 meV when stretched, so dE/d ln V is −2.80 eV and dE/dP is 118.6 meV per GPa.", "The gap stays direct, so the least direct gap has nearly the same slope."]}, "run_times": {"this_property": ["r²SCAN+rVV10 relaxation in a fixed cell, 5 runs (10 atoms, 5×5×5 k-mesh): from 5 s (1 step) to 11 s (3 steps) on 16 vCPUs (Intel Xeon), summing to 43 s.", "r²SCAN+rVV10 single point with band energies, 3 runs (10 atoms, bands at 14 k-points): from 13 s (3×3×3 k-mesh) to 14 s (50 k-points) on 4 vCPUs (Intel Xeon), summing to 41 s.", "Together these used 14 vCPU-minutes."]}}